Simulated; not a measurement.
{"fragment": "SiClI3", "formula": "SiClI3", "face": "ZrSi₂(021)", "about": "Part of a network of reactions for the thermal atomic layer deposition of ZrSi2 on itself. The slab was cut from the crystal at rev-vdW-DF2's lattice (a = 3.698, b = 14.789, c = 3.674 Å), and is 8.9 Å thick, with its lowest 56% of atoms held and Si outermost. In rev-vdW-DF2 it had the lowest surface energy, by only 2.8%, of 36 endings of 9 low-index faces that aren't polar, each in its smallest cell, at chemical potentials midway between those of the film's equilibria with its two neighbouring solids. In rev-vdW-DF2's tests of this slab with Cl, CO and an adatom, a finer k-mesh than the energies' moved an energy of adsorption by up to 0.02 eV (1.3%), a wider cell (where the site was the same) by 0.03 eV (2.3%), and more held layers by 0.10 eV (7.1%), where the percentages are of those energies' mean size. By rev-vdW-DF2's static energies this ending would take up more Si even at the film's Si-poor limit, so a lone fragment here binds to a face that would probably be partly covered.", "method": "Plane-wave PAW DFT. rev-vdW-DF2 made the structures and vibrations, from starts that learned potentials proposed, and r²SCAN+rVV10, optB88-vdW and RPBE are single points on those structures. optB88-vdW is close kin to rev-vdW-DF2, so their agreement shows little, and RPBE has no dispersion, so it binds large fragments too weakly. A star marks what is adsorbed. Each fragment is alone in its cell on a clean face, where a film that grows is crowded and rough. Energies are electronic, with no zero-point energy unless they say so. The slab is Zr18Si36, with its lowest 30 atoms held, in a cell of 0.92 nm² by 27.5 Å, with a dipole correction. Its k-mesh is 2×2 shifted for structures and 3×3 for energies, which are extrapolated from a Gaussian smearing of 0.2 eV. Each energy had a search for lower electronic states. rev-vdW-DF2's also tested for a magnet, and the other methods have spin only where it found one. Free molecules and solids were relaxed in rev-vdW-DF2 too, in cells and meshes of their own, and each method has one cutoff for them and the slab. Atoms count as bonded within 1.22 times the sum of their covalent radii plus 0.1 Å, and hollows of different stacking aren't told apart. Wavenumbers are with the slab held still, so by the reduced mass the stretch of a bond to one of its atoms is too low, by up to about half where that atom is much the lighter.", "search": "The learned potential PET-MAD relaxed 112 starts, which were made by bringing the free molecule down onto the face, so a form that lies behind a barrier isn't among them. It then tried 96 changes to the lowest. Another learned potential relaxed 144 more starts. DFT relaxed 5 of the proposed structures.", "known_errors": ["Against 9 binding energies of H, O and small molecules on Ru, Rh and Ir, derived from measurements, the mean absolute error was 0.33 eV (29% of the mean size) in rev-vdW-DF2, 0.49 (43%) in r²SCAN+rVV10, 0.33 (29%) in optB88-vdW and 0.29 (25%) in RPBE. In rev-vdW-DF2, all of them were too strong. RPBE's error is mostly that of NH₃ and two alkanes, which it binds too weakly or not at all. In rev-vdW-DF2, 7 differences between them of over 0.2 eV (0.61 on average) were 25% off, and 100% had the right sign. So rev-vdW-DF2 missed our pass mark (0.2 eV and 25%, with differences under 50% off and 85% right in sign). Trends between faces are barely tested. No measured case had a halogen, a precursor or a large ligand, or was on Mo or a compound.", "A random 75 early fragments were searched again, about three times as hard and from another seed. In rev-vdW-DF2 that found a state over 0.1 eV lower (3% of a mean formation energy) in 6 of them, by at most 0.8 eV. The larger ones among them had had about 50 to 65 starts on PET-MAD, where later ones have 112."], "first_starts_that_became_something_else_on_PET-MAD": {"SiClI2* + I*": 3}, "adsorption_energy_eV": {"reaction": "SiClI3(g) → SiClI3*", "rev-vdW-DF2": -0.91, "r²SCAN+rVV10": -0.67, "optB88-vdW": -0.94, "RPBE": 0.65, "range": "1.59 eV, 201% of their mean size (0.27 eV without RPBE)", "signs": "differ, but only by RPBE's"}, "formation_energy_eV": {"reaction": "HCl(g) + SiH4(g) + 3 HI(g) → SiClI3* + 4 H2(g)", "rev-vdW-DF2": -3.67, "r²SCAN+rVV10": -3.53, "optB88-vdW": -3.77, "RPBE": -1.75, "range": "2.02 eV, 64% of their mean size (0.24 eV without RPBE)", "signs": "agree"}, "desorption": {"about": "Whole, by detailed balance with an ideal gas, assuming that every collision sticks with no barrier, on 15 sites a nm². It may react sooner. The adsorbate's atoms vibrate harmonically on a rigid slab, with imaginary modes and those under 50 cm⁻¹ raised to that, which understates the entropy of what is loosely bound.", "°C": [200, 300, 400], "rev-vdW-DF2_zero_point_change_on_adsorbing_eV": -0.01, "free_energy_of_adsorption_at_10_Pa_eV": {"rev-vdW-DF2": [0.36, 0.61, 0.86], "r²SCAN+rVV10": [0.6, 0.85, 1.1], "optB88-vdW": [0.33, 0.58, 0.83]}, "log10_rate_constant_per_s": {"rev-vdW-DF2": [7.4, 8.9, 9.9], "r²SCAN+rVV10": [10.0, 11.0, 11.7], "optB88-vdW": [7.1, 8.7, 9.7], "range": [2.9, 2.3, 2.0]}, "unbound_at_this_structure_or_too_weakly_bound_for_a_rate_in": ["RPBE"]}, "in_rev-vdW-DF2": {"bonded": "I to 1 Zr (×3)", "bonds_to_the_slab_Å": {"I3–Zr(s)": [3.16], "I4–Zr(s)": [3.16], "I5–Zr(s)": [3.21]}, "own_bonds_Å": {"Cl1–Si2": 2.08, "Si2–I3": 2.59, "Si2–I4": 2.59, "Si2–I5": 2.66}, "bader_charge_e": -0.35, "bader_charges_e": {"Cl1": -0.71, "Si2": 1.3, "I3": -0.33, "I4": -0.33, "I5": -0.28}, "work_function_eV": {"clean": 4.95, "with_it": 4.65}, "d_band_centre_of_the_bonded_atoms_when_clean_eV": 1.3, "largest_move_of_a_slab_atom_Å": 0.18, "wavenumbers_cm-1": "10i 27 36 40 45 50 61 61 73 84 90 120 294 308 503", "poses_and_their_eV_above_it_on_the_structures_mesh": [["I to 1 Zr (×3)", 0.0], ["I to 1 Zr (×2)", 0.16]], "structure_Å": "Cl1 0.00 0.00 4.88; Si2 -0.12 0.08 2.81; I3 -2.42 -0.91 2.15; I4 -0.08 2.59 2.15; I5 1.94 -1.31 1.88; Zr(s) -2.50 -0.55 -0.99; Zr(s) -0.43 2.52 -0.99; Zr(s) 2.45 -1.64 -1.27"}, "doubts": ["Some of these results are doubtful; see the notes after them."], "notes_on_the_results": {"doubts": ["In DFT 3 of its 5 starts didn't stay whole, and the lowest of those became SiClI2* + I*, so this minimum may be a high and short-lived one, whose energy is no guide to how strongly the face binds it."]}, "run_times": ["a search for a fragment's poses with the learned potential PET-MAD (59 atoms): 426 s on 16 vCPUs (Intel Xeon).", "relaxations with a learned potential, and not DFT (59 atoms): 17 s on one shared H100.", "rev-vdW-DF2 relaxation of a slab, 6 runs (54 to 59 atoms): 18 to 246 s each on 16 vCPUs (AMD EPYC, Intel Xeon).", "rev-vdW-DF2 single point on a slab, with a search for lower electronic states, 3 runs (54 to 59 atoms): 10 to 330 s each on 16 vCPUs (AMD EPYC, Intel Xeon).", "r²SCAN+rVV10 single point on a slab, with a search for lower electronic states, 2 runs (54 to 59 atoms): 121 to 227 s each on 16 vCPUs (Intel Xeon).", "optB88-vdW single point on a slab, with a search for lower electronic states, 2 runs (54 to 59 atoms): 34 to 75 s each on 16 vCPUs (AMD EPYC, Intel Xeon).", "RPBE single point on a slab, with a search for lower electronic states, 2 runs (54 to 59 atoms): 28 to 42 s each on 16 vCPUs (AMD EPYC, Intel Xeon).", "rev-vdW-DF2 force constants of an adsorbate by finite differences in the DFT code (59 atoms): 273 s on 16 vCPUs (AMD EPYC)."]}